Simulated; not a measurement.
{"title": "The binding of Ti–S pairs in Mo", "host": {"structure": "body-centred cubic", "space_group": "Im-3m (229)", "sites_in_the_supercell": 108, "its_shortest_side_Å": 13.4}, "method": "Plane-wave PAW DFT in VASP 6.6.1, at 0 K and with no zero-point energy, in one periodic supercell of the ideal crystal. The learned potential PET-MAD proposed starts, and r²SCAN relaxed them. PBEsol and RPBE are single points on those structures, scaled to each one's own volume, and might themselves prefer others. All three share r²SCAN's corrections for a denser k-mesh and for elastic images. Relaxations were at a fixed lattice, at 420 eV on a 2×2×2 Γ-centred mesh. The pairs' began shaken, and any symmetry that they nearly ended with was then made exact. The guests' values are from final single points at 500 eV, on a 3×3×3 Γ-centred mesh, with Gaussian smearing of 0.2 eV extrapolated to none. The denser mesh is 5×5×5 Γ-centred, with r²SCAN's density held, so VASP warns of its stress and forces, which aren't used. The potential relaxed 24 placings of the pair, and r²SCAN 3 of those: the nearest few, and the potential's lowest. So a lower form, or a bound one further apart, can have been missed. Sites are compared without the correction for images, with a replaced atom going to the bulk. Alone, Ti was first relaxed without spin, and then given a starting moment in the final point. No lone moment over 0.15 μB lasted, and the pairs ran without spin. A run with spin began with a few cycles of PBEsol+U, which aren't meant to converge, so that its moments started full. No value has a U.", "definitions": "A binding energy is the total energy of the two lone guests' cells, less that of the pair's cell and the perfect one, so it's positive where they attract. It's corrected for each cell's elastic energy with its periodic images, by point dipoles in an anisotropic continuum, from r²SCAN's stresses and stiffness in all three methods. Each guest is on the site that r²SCAN found lowest for it alone, of those listed as tried, and may shift in a pair. Only the lowest place of each sort is given, and another, such as a second kind of void, can lie within 0.03 eV. The host lacks only the atoms that the guests replace. No further vacancy, antisite or third guest takes part, and nothing precipitates, though any of those may lie far lower. Spins are collinear, with no spin–orbit coupling. A relaxation volume is that by which the free crystal would swell, and a moment is that in the atom's own sphere. A guest's neighbours are the host's atoms up to 0.35 Å beyond its nearest. A lone guest's offset of under 0.1 Å from its site may only be left from a shaken start.", "lab_check": "Pairs of two substitutional guests narrowly missed one of our marks against measurements. For five first-neighbour pairs of In in Cu and Ag, measured by perturbed angular correlation (tabulated by Baumvol et al., Phys. Rev. B 22, 5115), r²SCAN's mean error is 0.032 eV, or 29% of their mean binding, where the mark was 30%. But its mean error in their differences is 78% of the mean difference, where the mark was 70%. The sign is right in those five, and in five of six others of In in Ag (measured by Sternik and Królas). The sixth, In–Mn, attracts in the lab, while r²SCAN finds next to no binding. No other host, and no non-metal guest, was checked.", "known_errors": "The cell's size is probably the largest error. Going from 108 to 256 atoms moved r²SCAN's binding energy of the closest pair by 0.004 eV (2%) for Al–Al in Cu and 0.005 (10%) for Cu–Cu in Al, but by 0.08 (48%) for Ti–O in Al, whose greatest fell by 0.06 (60%). So one of under about 0.1 eV may be the cell's, even where the methods agree. Relaxing at the coarser settings can leave 0.02 eV, which is 20% of a weak binding of 0.1 eV. In five cases, denser meshes moved r²SCAN's by up to 0.024 eV (at most 14% of a case's largest), and the other two methods', with the shared correction, by up to 0.04 (at most 42%). In two, a higher cutoff with harder datasets moved them by up to 0.008 eV (5%). Those tests moved a lone guest's relaxation volume by up to 1.3 Å³ (20%). A harder search with the same potential, from another seed, found no lower pair in 6 of 6 cases. All these tests were in Al or Cu, but for one of the self-consistent mesh in Mo. Halving the smearing moves a binding energy by 0.005 eV on average (5% of a weak one), and by up to 0.025. No second code has repeated these values.", "host's_volume_per_atom_Å³": {"r²SCAN": 15.7, "PBEsol": 15.36, "RPBE": 16.04}, "lone_guests_in_r²SCAN": {"Ti": {"site": "in place of Mo", "neighbours_Å": "8 Mo at 2.75", "off_its_site_Å": 0.0, "Bader_charge": 1.21, "moment_μB": 0.0, "relaxation_volume_Å³": -0.2, "principal_elastic_dipoles_eV": [-0.3, -0.3, -0.3]}, "S": {"site": "in place of Mo", "other_sites_tried_eV_above_it": {"between the sites": 2.58}, "neighbours_Å": "4 Mo at 2.60, 4 Mo at 2.85", "off_its_site_Å": 0.2, "Bader_charge": -1.04, "relaxation_volume_Å³": -2.4, "principal_elastic_dipoles_eV": [-4.3, -4.1, -4.1]}}, "pairs": [{"distance_Å": 2.47, "binding_energy_eV": {"r²SCAN": -0.022, "PBEsol": -0.071, "RPBE": -0.047}, "of_which_the_corrections_eV": {"for_images": 0.0, "to_the_densest_mesh": -0.015}, "r²SCAN": {"their_sites'_distance_Å": 2.73, "shared_neighbours": 0, "change_in_relaxation_volume_Å³": 0.6, "host's_largest_move_Å": 0.04, "Ti": {"neighbours_Å": "1 Mo at 2.72, 3 Mo at 2.73, 1 Mo at 2.77, 2 Mo at 2.78", "off_its_site_Å": 0.04, "Bader_charge": 1.2}, "S": {"neighbours_Å": "2 Mo at 2.59, 1 Mo at 2.69, 1 Mo at 2.78, 2 Mo at 2.89", "off_its_site_Å": 0.32, "Bader_charge": -1.1}}}, {"distance_Å": 2.75, "binding_energy_eV": {"r²SCAN": 0.092, "PBEsol": 0.058, "RPBE": 0.079}, "of_which_the_corrections_eV": {"for_images": -0.001, "to_the_densest_mesh": -0.018}, "r²SCAN": {"their_sites'_distance_Å": 3.15, "shared_neighbours": 4, "change_in_relaxation_volume_Å³": 0.8, "host's_largest_move_Å": 0.04, "Ti": {"neighbours_Å": "4 Mo at 2.74, 4 Mo at 2.75", "off_its_site_Å": 0.0, "Bader_charge": 1.19}, "S": {"neighbours_Å": "4 Mo at 2.53", "off_its_site_Å": 0.4, "Bader_charge": -1.07}}}, {"distance_Å": 4.3, "binding_energy_eV": {"r²SCAN": -0.011, "PBEsol": -0.013, "RPBE": -0.014}, "of_which_the_corrections_eV": {"for_images": 0.0, "to_the_densest_mesh": -0.002}, "r²SCAN": {"their_sites'_distance_Å": 4.46, "shared_neighbours": 2, "change_in_relaxation_volume_Å³": 0.1, "host's_largest_move_Å": 0.04, "Ti": {"neighbours_Å": "4 Mo at 2.74, 4 Mo at 2.75", "off_its_site_Å": 0.01, "Bader_charge": 1.22}, "S": {"neighbours_Å": "4 Mo at 2.59, 4 Mo at 2.86", "off_its_site_Å": 0.22, "Bader_charge": -1.04}}}], "greatest_binding_energy_of_these_eV": {"r²SCAN": 0.092, "PBEsol": 0.058, "RPBE": 0.079}, "the_methods'_agreement": {"the_closest_form": "repels in r²SCAN, PBEsol and RPBE", "each_method's_lowest_form": "attracts in r²SCAN, PBEsol and RPBE", "methods_that_prefer_another_form_than_r²SCAN's_by_over_0.02_eV": "none"}, "pairing_constant": {"about": "The number of pairs over the product of the lone guests' numbers, all three counted per host atom, in a dilute solution at equilibrium. It's summed over the listed forms that bind, each by its number of orientations, and has no vibrational or magnetic entropy, so it's good only to an order of magnitude at best. It's less sure where a lone guest rattles on its site, as F does in Cu, whose 24 orientations could as well count as one. The guests may not move fast enough to reach it.", "log10_at_100_°C": {"r²SCAN": 1.2, "PBEsol": 0.8, "RPBE": 1.1}, "log10_at_400_°C": {"r²SCAN": 0.7, "PBEsol": 0.4, "RPBE": 0.6}}, "atoms_near_r²SCAN's_lowest_pair_Å": "Ti 0.00 0.00 0.00; S 0.00 0.00 -2.75; Mo 1.59 -1.59 -1.59; Mo -1.59 1.59 -1.59; Mo 1.59 1.59 -1.59; Mo -1.59 -1.59 -1.59; Mo 1.58 1.58 1.58; Mo -1.58 -1.58 1.58; Mo -1.58 1.58 1.58; Mo 1.58 -1.58 1.58; Mo -1.58 -1.58 -4.72; Mo 1.58 -1.58 -4.72; Mo -1.58 1.58 -4.72; Mo 1.58 1.58 -4.72; Mo 0.00 0.00 3.14; Mo 3.15 0.00 0.00; Mo 0.00 3.15 0.00; Mo 0.00 -3.15 0.00; Mo -3.15 0.00 0.00; Mo 0.00 -3.18 -3.18; Mo -3.18 0.00 -3.18; Mo 3.18 0.00 -3.18; Mo 0.00 3.18 -3.18", "run_times": ["a reference's energy against its size, by r²SCAN in VASP (1 atoms): 62 s on 32 vCPUs (AMD EPYC).", "a reference's energy against its size, by PBEsol in VASP (1 atoms): 46 s on 32 vCPUs (AMD EPYC).", "a reference's energy against its size, by RPBE in VASP (1 atoms): 48 s on 32 vCPUs (AMD EPYC).", "a relaxation by r²SCAN at the quick settings, in VASP, 9 runs (108 to 109 atoms): 2,053 to 15,059 s each on 32 vCPUs (AMD EPYC, Intel Xeon).", "the strained host, for its stiffness, by r²SCAN in VASP, 6 runs (1 atoms): 311 to 1,766 s each on 32 vCPUs (AMD EPYC).", "tests of the perfect cell for a distortion and a moment, by r²SCAN in VASP (108 atoms): 12,443 s on 32 vCPUs (AMD EPYC).", "a single point by r²SCAN at the final settings, and on a denser mesh with its density held, in VASP, 8 runs (108 to 109 atoms): 4,574 to 17,381 s each on 32 vCPUs (AMD EPYC, Intel Xeon).", "a search with the learned potential PET-MAD, 6 runs: 44 to 91 s each on 8 vCPUs (AMD EPYC, Intel Xeon).", "a single point by PBEsol at the final settings, in VASP, 6 runs (108 atoms): 753 to 2,673 s each on 32 vCPUs (AMD EPYC, Intel Xeon).", "a single point by RPBE at the final settings, in VASP, 6 runs (108 atoms): 889 to 2,861 s each on 32 vCPUs (AMD EPYC, Intel Xeon)."]}